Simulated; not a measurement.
{"formula": "MnSc2S4", "space_group": "C2/m", "property": "phonon spectrum", "method": {"name": "harmonic phonons by finite displacements in r²SCAN", "program": "The DFT code for the forces and phonopy 4.13 for the interpolation, with our own scripts for the force constants and sums", "known_error": "In our tests of r²SCAN on magnetic insulators, mostly with a U, the highest optical frequency at Γ, without any longitudinal shift, was typically 1% from the measured one and at worst 35% (17 crystals), and the entropy, which lacks the spins' part, up to 22% too low (4)."}, "notes": ["The force constants are from frozen waves at 6 distinct wavevectors, on a superlattice that is at least 7 Å across.", "The LO–TO splitting is from Born charges and ε∞ found by perturbation theory with PBEsol+U, on the crystal as relaxed in PBEsol+U, with a U of 3.9 eV on Mn, so the longitudinal modes and the highest frequency are less sure than the rest.", "The optical frequencies at Γ are without the shift of the longitudinal modes.", "On a superlattice under 10 Å across the displacements may be off by 5% or more, since it has few of the long waves on which they rest.", "The sums over the modes are given whether or not the crystal survives to each temperature, and leave out anharmonicity, thermal expansion and the spins' part.", "An instability between the calculated wavevectors could be missed, as could a weak one to a uniform strain.", "The Debye temperature is that of a Debye spectrum with the same mean frequency, and can lie far from the usual one, which rests on the sound waves.", "The dispersion's lines are in the reciprocal axes of the conventional cell, and run from Γ up to the wave that doubles the primitive cell. A point with * is interpolated, which is least sure for the lowest branches, and can make a real mode imaginary. At ζ = 0 the longitudinal modes have their shift for that direction. On a superlattice under 10 Å across, a low mode with * can be off by half or more, as one was in our test of HfVGe.", "Wavevectors q are in the reciprocal axes of the conventional cell.", "The remaining notes are on the crystal's structure and ground state.", "A non-collinear magnetic order, of which none was calculated, may be lower.", "r²SCAN can choose the wrong magnetic order, or give one to a crystal that really has none."], "caution": "The crystal's structure or ground state is in some doubt; see the notes after the results.", "structure": {"cell": {"a": 13.565, "b": 3.679, "c": 6.418, "beta": 117.73}, "sites": [["Mn", "2a", 0, 0, 0], ["Sc", "4i", 0.2681, 0, 0.2779], ["S", "4i", 0.1241, 0, 0.4402], ["S", "4i", 0.3662, 0, 0.0175]], "relaxed_in": "r²SCAN", "starting_structure": "a calculated one from the Alexandria database"}, "values": {"has_imaginary_modes": false, "highest_frequency_cm-1": 397, "optical_frequencies_at_gamma_cm-1": [85, 141, 144, 148, 182, 199, 203, 204, 206, 230, 256, 259, 262, 262, 308, 318, 333, 352], "highest_longitudinal_frequency_at_gamma_cm-1": 396, "frequencies_at_zone_boundary_cm-1": {"q = (1, 0, 0)": [59, 73, 77, 92, 128, 144, 152, 188, 192, 202, 206, 210, 240, 257, 257, 258, 270, 303, 315, 348, 395], "q = (1, 0, 1/2)": [61, 61, 96, 116, 121, 126, 148, 168, 195, 196, 208, 242, 252, 256, 261, 277, 287, 300, 303, 359, 366], "q = (0, 0, 1/2)": [69, 72, 91, 118, 130, 134, 163, 172, 186, 195, 204, 230, 252, 257, 260, 265, 283, 297, 311, 350, 396], "q = (1/2, 1/2, 1/2)": [94, 120, 131, 138, 147, 159, 169, 202, 206, 208, 212, 223, 239, 261, 269, 287, 292, 308, 312, 336, 337], "q = (1/2, 1/2, 0)": [96, 118, 127, 137, 165, 173, 177, 195, 205, 223, 230, 235, 249, 265, 273, 278, 292, 301, 307, 323, 334]}, "dispersion_cm-1": {"(ζ, 0, 0)": {"ζ = 0": [0, 0, 0, 86, 141, 145, 148, 199, 201, 203, 204, 230, 232, 256, 259, 262, 267, 309, 318, 333, 388], "ζ = 1/4*": [19, 23, 42, 85, 137, 142, 151, 198, 200, 203, 204, 230, 231, 256, 259, 260, 268, 308, 317, 336, 389], "ζ = 1/2*": [37, 45, 80, 82, 122, 142, 154, 195, 196, 203, 205, 222, 235, 256, 259, 259, 270, 305, 316, 341, 392], "ζ = 3/4*": [52, 64, 77, 104, 113, 143, 155, 191, 193, 203, 206, 214, 238, 257, 257, 259, 271, 303, 315, 346, 394], "ζ = 1": [59, 73, 77, 92, 128, 144, 152, 188, 192, 202, 206, 210, 240, 257, 257, 258, 270, 303, 315, 348, 395]}, "(0, ζ, 0)": {"ζ = 0": [0, 0, 0, 88, 141, 144, 148, 182, 203, 204, 206, 228, 230, 256, 262, 262, 308, 318, 333, 352, 364], "ζ = 1/4*": [70, 73, 109, 138, 139, 164, 177, 190, 195, 208, 223, 228, 233, 257, 270, 281, 291, 310, 313, 329, 360], "ζ = 1/2*": [97, 119, 121, 141, 163, 173, 178, 193, 205, 222, 232, 238, 244, 265, 274, 283, 288, 301, 308, 321, 336], "ζ = 3/4*": [91, 94, 118, 126, 138, 158, 176, 188, 204, 215, 217, 238, 241, 253, 279, 283, 285, 296, 313, 322, 352], "ζ = 1": [59, 73, 77, 92, 128, 144, 152, 188, 192, 202, 206, 210, 240, 257, 257, 258, 270, 303, 315, 348, 395]}, "(0, 0, ζ)": {"ζ = 0": [0, 0, 0, 86, 141, 144, 148, 184, 199, 203, 204, 225, 230, 256, 259, 262, 306, 317, 318, 333, 395], "ζ = 1/8*": [27, 27, 45, 86, 135, 140, 155, 181, 199, 201, 204, 228, 235, 256, 260, 260, 298, 311, 324, 336, 396], "ζ = 1/4*": [50, 50, 86, 87, 126, 137, 154, 180, 197, 199, 204, 232, 245, 256, 258, 260, 287, 302, 325, 343, 396], "ζ = 3/8*": [66, 67, 89, 109, 133, 139, 144, 180, 193, 196, 204, 231, 252, 257, 260, 261, 284, 295, 318, 348, 396], "ζ = 1/2": [69, 72, 91, 118, 130, 134, 163, 172, 186, 195, 204, 230, 252, 257, 260, 265, 283, 297, 311, 350, 396]}}, "density_of_states": {"bin_width_cm-1": 20, "percent_of_modes": [0, 0, 1, 2, 6, 5, 7, 6, 6, 7, 10, 8, 7, 9, 7, 8, 5, 3, 1, 1]}, "mean_frequency_cm-1": 217, "mean_frequency_by_element_cm-1": {"Mn": 134, "Sc": 215, "S": 238}, "debye_temperature_of_the_mean_frequency_K": 416, "widest_gap_cm-1": 0, "zero_point_energy_meV_per_atom": 40.3, "vibrational_free_energy_meV_per_atom": {"50 K": 40, "100 K": 38, "200 K": 24, "298 K": 1, "600 K": -113, "1000 K": -322}, "vibrational_entropy_J_per_K_mol_atoms": {"50 K": 1.7, "100 K": 7.1, "200 K": 18.6, "298 K": 27.2, "600 K": 43.7, "1000 K": 56.2}, "isochoric_heat_capacity_J_per_K_mol_atoms": {"50 K": 4.1, "100 K": 12.3, "200 K": 20.2, "298 K": 22.6, "600 K": 24.3, "1000 K": 24.7}, "isochoric_specific_heat_at_298_K_J_per_g_K": 0.579, "mean_on_site_force_constant_N_per_m": {"Mn": 68, "Sc": 142, "S": 116}, "rms_displacement_along_one_axis_at_298_K_Å": {"Mn": 0.108, "Sc": 0.085, "S": 0.085}, "rms_displacement_along_one_axis_at_0_K_Å": {"Mn": 0.052, "Sc": 0.046, "S": 0.05}, "rms_displacement_by_axis_at_298_K_Å": {"Mn": {"a": 0.104, "b": 0.117, "c": 0.115}, "Sc": {"a": 0.089, "b": 0.082, "c": 0.081}, "S": {"a": 0.087, "b": 0.084, "c": 0.083}}}, "ground_state": {"method": "r²SCAN", "program": "dft", "energy_above_hull_meV_per_atom": 35, "magnetic_order": "antiferromagnetic"}, "notes_on_the_results": {"notes": ["The zone's boundary is listed only where a wave doubles the cell. The softest mode there has 51% of its kinetic energy on Sc and 49% on S, and moves the atoms mostly along b.", "The spectrum has no gap wider than 6 cm⁻¹.", "The forces are those of its calculated antiferromagnetic order at 0 K.", "The remaining notes are on the crystal's structure and ground state.", "The crystal lies 35 meV per atom above another structure of this formula, a measured one (COD 1532031) in space group Fd-3m.", "Without a U, the gap in r²SCAN of a compound with moments on an open d shell can be several times too narrow."]}, "run_times": {"this_property": ["r²SCAN single point, 65 runs (spin-polarised): from 7 s (14 atoms, 96 k-points) to 48 s (28 atoms, 48 k-points) on 16 vCPUs, summing to 24 min.", "PBEsol+U single point (14 atoms, 36 k-points, spin-polarised): 16 s on 4 vCPUs (Intel Xeon).", "PBEsol+U single point (14 atoms, 150 k-points, spin-polarised): 7 s on 16 vCPUs (Intel Xeon).", "PBEsol+U relaxation (14 atoms, 36 k-points, spin-polarised, 6 steps): 10 s on 16 vCPUs (AMD EPYC).", "PBEsol+U single point with band energies, 2 runs (14 atoms, 150 k-points, spin-polarised): 14 s (bands at 10 k-points) and 16 s (bands at 65 k-points) on 16 vCPUs (AMD EPYC).", "PBEsol+U DFPT permittivity and Born charges with their ground state (14 atoms, 84 k-points, further k-points of its own for the field's response, spin-polarised): 40 s on 16 vCPUs (AMD EPYC).", "phonopy, phonon spectrum and thermal properties from given force constants (7 atoms): 2 s on 4 vCPUs (Intel Xeon).", "phonopy, phonon density of states from given force constants (7 atoms): 2 s on 4 vCPUs (Intel Xeon).", "phonopy, phonon dispersion from given force constants (7 atoms): 1 s on 4 vCPUs (Intel Xeon).", "Together these used 6.9 vCPU-hours."]}}